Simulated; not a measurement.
{"formula": "MgAl10O16", "space_group": "R3m", "property": "surface energy and band edges", "of": {"face": "(0 0 0 1)", "terminations": ["Al, with O at 0.56 Å beneath it as cut", "Al, with O at 0.48 Å beneath it as cut"]}, "method": {"name": "r²SCAN on a slab", "program": "dft"}, "notes": ["The cut breaks 7.2 Al–O (1.78 to 1.86 Å) bonds per nm², for the two new faces together.", "The slab's two sides differ, so its energy and stress are their means, and any pair of numbers is in the order of the terminations.", "The slab is bare and stoichiometric. A learned potential (PET-OMat) chose its cut.", "The remaining notes are on the crystal's structure and ground state.", "The gap in r²SCAN is typically 20 to 30% too narrow, by our tests."], "caution": "Some of these results are doubtful; see the notes after them.", "values": {"mean_surface_energy_J_per_m2": null, "ionisation_energy_eV": null, "electron_affinity_eV": null}, "structure": {"cell": {"a": 5.659, "c": 27.115}, "sites": [["Mg", "3a", 0, 0, 0.0002], ["Al", "3a", 0, 0, 0.1186], ["Al", "3a", 0, 0, 0.3121], ["Al", "3a", 0, 0, 0.5], ["Al", "3a", 0, 0, 0.6207], ["Al", "9b", 0.1613, 0.8387, 0.8894], ["Al", "9b", 0.168, 0.832, 0.3964], ["O", "3a", 0, 0, 0.1873], ["O", "3a", 0, 0, 0.4343], ["O", "3a", 0, 0, 0.6873], ["O", "3a", 0, 0, 0.9275], ["O", "9b", 0.1542, 0.8458, 0.2675], ["O", "9b", 0.1654, 0.8346, 0.7625], ["O", "9b", 0.1659, 0.8341, 0.5236], ["O", "9b", 0.1871, 0.8129, 0.0214]], "relaxed_in": "r²SCAN", "starting_structure": "a calculated one from the Materials Project", "slab": {"atoms": 81, "thickness_A": 27.1, "surface_cell": {"a": 5.66, "b": 5.66, "gamma": 120.0}}}, "ground_state": {"method": "r²SCAN", "program": "dft", "energy_above_hull_meV_per_atom": 30, "magnetic_order": "none"}, "notes_on_the_results": {"notes": ["As cut, the slab has an electric field inside, from a polar cut or from charge that passes between its sides, and it wasn't relaxed. Another termination of this face needn't have one. Such a field tilts a slab's levels, and makes its energy depend on its thickness. So its figures are unreliable, and none is given as a value."], "on_the_method": {"known_error": "None applies, since it gives no value."}}, "run_times": {"this_property": ["The learned potential PET-OMat, first guess at the structure, which DFT may not use (27 atoms): 8 s on 4 vCPUs (Intel Xeon).", "The learned potential PET-OMat, screening and relaxations of candidate slabs, 6 runs: from 1.8 min (at most 128 atoms, 1 face) to 10 min (at most 128 atoms, 9 faces) on 16 vCPUs, summing to 27 min.", "r²SCAN single point, 19 runs: from 21 s (81 atoms, 16 k-points, cell with vacuum) to 9.4 min (162 atoms, 40 k-points, cell with vacuum) on 16 vCPUs (AMD EPYC), summing to 47 min.", "r²SCAN single point, 5 runs (27 atoms): from 11 s (48 k-points) to 41 s (64 k-points) on 4 vCPUs, summing to 2.2 min.", "r²SCAN relaxation in a fixed cell, 2 runs (4 k-points, cell with vacuum): 45 s (108 atoms, 6 steps) and 2.1 min (162 atoms, 11 steps) on 16 vCPUs (AMD EPYC).", "r²SCAN single point with band energies (162 atoms, 9 k-points, bands at 14 k-points, cell with vacuum): 3.1 min on 16 vCPUs (AMD EPYC).", "r²SCAN single point with band energies, 2 runs (27 atoms, bands at 1 k-point): 8 s (25 k-points) and 8 s (32 k-points) on 4 vCPUs (AMD EPYC).", "HSE06 single point with band energies (27 atoms, 25 k-points, bands at 1 k-point): 18 s on 16 vCPUs (AMD EPYC).", "HSE06 single point (108 atoms, 4 k-points, cell with vacuum): 1.8 h on 16 vCPUs (Intel Xeon).", "Together these used 51 vCPU-hours.", "These runs were for 7 cuts of its faces together."]}}